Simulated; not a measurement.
{"formula": "C", "space_group": "R-3m", "property": "refractive index and optical absorption", "method": {"name": "r²SCAN+rVV10 by independent particles, moved to HSE06's gap, without excitons, local fields, phonons or spin–orbit coupling", "program": "dft", "known_error": "In our tests on 54 crystals with direct gaps over 1.2 eV, it missed the refractive index measured below the gap by 3% on average, while Abbe numbers were about a quarter too high, and absorption near the edge was often only half the measured."}, "notes": ["Local fields would lower the index and the absorption most for light polarised perpendicular to its layers. In our tests on four layered semiconductors, that index less the one within the layers was 0.2 to 0.6 too high, so a large birefringence may be half the real one, and a small one many times too small or of the wrong sign.", "The onsets share the error of HSE06's gap. In our tests on 150 semiconductors to which it gave 1 to 4 eV, HSE06 missed the measured gap by 0.3 eV on average, and was up to about 1 eV too narrow in ionic ones.", "Coordinates of k are in the reciprocal axes of the conventional cell.", "The remaining notes are on the crystal's structure and ground state.", "The measured crystal that matches it was made under high pressure, and may be only metastable at normal pressure.", "A real form can lie above another if it is made at high pressure or temperature. DFT can also misrank two forms, as r²SCAN puts rutile above anatase, and hcp Co above bcc."], "caution": "Some of these results are doubtful; see the notes after them.", "structure": {"cell": {"a": 9.15, "c": 24.509}, "sites": [["C", "18h", 0.1074, 0.8926, 0.1431], ["C", "18h", 0.1435, 0.8565, 0.0932], ["C", "36i", 0.0018, 0.1563, 0.3727], ["C", "36i", 0.0165, 0.291, 0.5947], ["C", "36i", 0.0328, 0.2389, 0.822], ["C", "36i", 0.0583, 0.4521, 0.8974]], "relaxed_in": "r²SCAN+rVV10", "starting_structure": "a measured one from the Crystallography Open Database"}, "values": {"refractive_index_at_long_wavelengths": 2.55, "electronic_permittivity": 6.49, "refractive_index_at_589_nm": 2.66, "refractive_index_at_589_nm_by_polarisation": {"across c": 2.75, "along c": 2.46}, "birefringence_at_long_wavelengths": 0.361, "birefringence_at_589_nm": 0.292, "abbe_number": null, "onset_of_direct_absorption_at_1_per_μm_eV": 1.59, "onset_above_band_gap_eV": 0.27, "onset_of_direct_absorption_at_10_per_μm_eV": 1.72, "direct_absorption_at_589_nm_per_μm": 5.1, "efficiency_of_an_ideal_solar_cell_0.5_μm_thick_by_direct_absorption_percent": 23.9}, "measured": ["Measured on C (diamond, Fd-3m): electronic permittivity 5.67 (square of refractive index, labelled sodium D line).", "Measured on C (diamond, Fd-3m): electronic permittivity 5.76.", "Measured on C (diamond, Fd-3m): electronic permittivity 5.7 (from n squared).", "Measured on C (diamond, Fd-3m): refractive index 2.417 (visible light).", "Measured on C (graphite, P63/mmc): refractive index 2.515 (at 413 nm, in the basal plane).", "Measured on C (graphite, P63/mmc): refractive index 1.81 (at 546 nm, along c).", "Measured on C (Fd-3m): refractive index 2.4173 (at 589.3 nm).", "Measured on C (diamond, Fd-3m): refractive index 2.42 (average index).", "Measured on C (graphite, P63/mmc): size of the birefringence 0.5 (single crystal)."], "ground_state": {"method": "r²SCAN+rVV10", "program": "dft", "energy_above_hull_meV_per_atom": 436, "magnetic_order": "none"}, "notes_on_the_results": {"notes": ["Every transition is moved up by 0.54 eV, which makes the least direct gap 1.44 eV, as in HSE06. The band gap in HSE06 is 1.32 eV, and without phonons nothing is absorbed between the two.", "The transition across r²SCAN+rVV10's least direct gap, at the zone-boundary point k = (0, 0, 1.5), is forbidden or nearly so: its Kane energy 2|p|²/m is under 0.01 eV. The first transition at that point whose mean Kane energy is 1 eV or more lies 1.78 eV higher.", "Some polarisation reaches 1 per μm at 1.58 eV, and at 1.70 eV all of them do, a spread of 0.12 eV. By axis, it is first reached at 1.58 eV across c and 1.70 eV along c.", "Up to 8 eV, the mean ε₂, smoothed by 0.1 eV, has 5 peaks, of which the lowest in energy and the most prominent are 2.3 at 1.7 eV, 11 at 3.2 eV, 6.0 at 3.9 eV and 5.7 at 5.0 eV.", "Light of 589 nm lies above the direct gap, so the index there is the real part of a complex one, which we haven't tested and which can change fast with the wavelength. The mean index rises by 0.5252 from 656 to 486 nm, for an Abbe number of 3.2, which doesn't count, since the crystal absorbs at or near those wavelengths.", "Sunlight (AM1.5G) offers 35.5 mA/cm² above the band gap of 1.32 eV, of which a film 500 nm thick on a mirror, with no reflection at its front, absorbs 25.6 by direct transitions. With only the radiative loss of a perfect absorber with that gap, a film's efficiency would be 23.9%.", "The remaining notes are on the crystal's structure and ground state.", "Another structure of this formula, a measured one (COD 1200018) in space group R-3m too but with its atoms arranged differently, lies 436 meV per atom below the crystal.", "At its size, the gap in r²SCAN+rVV10 is typically 20 to 40% too narrow, by our tests, and can be under half the real one."]}, "run_times": {"this_property": ["HSE06 single point with band energies (60 atoms, 3×3×3 k-mesh, bands at 4 k-points): 37 s on 16 vCPUs (AMD EPYC).", "r²SCAN+rVV10 single point with independent-particle optics (60 atoms, 4×4×4 k-mesh, 264 bands, k·p interpolation between the k-points): 2.3 min on 4 vCPUs (Intel Xeon).", "r²SCAN+rVV10 single point with independent-particle optics (60 atoms, 4×4×4 k-mesh, 1 k-point for the optics, 72 empty bands): 27 s on 16 vCPUs (AMD EPYC).", "Together these used 26 vCPU-minutes."]}}